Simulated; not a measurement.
{"formula": "TbNiSn", "space_group": "Pnma", "property": "electric field gradients and quadrupole couplings", "method": {"name": "r²SCAN", "program": "our DFT code", "known_error": "In our tests on 74 crystals, 83 quadrupole couplings of various elements lay typically 10% from the measured ones, and within 25% four times in five, though small ones can be far off."}, "notes": ["The gradients are for atoms at rest. Vzz is the tensor's principal value of largest size. A coupling is the size of eQVzz/h, for the isotope's tabulated quadrupole moment Q (Stone, IAEA, INDC(NDS)-0833, 2021).", "Spin–orbit coupling is left out, which can move the gradients at and beside Sn. In our tests it moved some heavy elements' by next to nothing, and Bi's in Bi₂Se₃ by over half.", "The gradient at Ni is less sure than the known error says. In our repeats of gradients over 0.3 × 10²¹ V/m² that passed our other checks, our DFT code's and VASP's sizes differed by over a quarter at 17 of 48 sites of Ni and 12 of 44 of Ir, against 4% of all others.", "In our tests on five metals of lanthanides with 4f in the core, each relaxed in both codes, our DFT code's and VASP's gradients at atoms other than the lanthanide and Pt differed by up to a quarter, and small ones and their asymmetries by more.", "Any hyperfine field from the 4f moments of Tb is left out.", "The remaining notes are on the crystal's structure and ground state.", "Tb is calculated as trivalent, with its 4f electrons held in the core, so their moment and levels are left out. Its PAW file is pslibrary's, regenerated with an added f projector that was set by agreement with VASP.", "The ground state's values with spin–orbit coupling are our DFT code's without it, plus the changes that VASP finds in r²SCAN, since our DFT code can't add it with our PAW files that hold 4f electrons in the core."], "caution": "Some of these results are doubtful; see the notes after them.", "structure": {"cell": {"a": 7.164, "b": 4.457, "c": 7.628}, "sites": [["Tb", "4c", 0.0148, 0.25, 0.2019], ["Ni", "4c", 0.3017, 0.25, 0.915], ["Sn", "4c", 0.189, 0.25, 0.5873]], "relaxed_in": "r²SCAN", "starting_structure": "a calculated one from the Materials Project"}, "values": {"sites": {"Tb": {"Vzz_1e21_V_per_m2": null}, "Ni": {"Vzz_1e21_V_per_m2": -2.16, "asymmetry": 0.96, "Vzz_axis": "along b", "isotope": "61Ni", "quadrupole_coupling_size_MHz": 8.44, "highest_NQR_line_MHz": 4.83}, "Sn": {"Vzz_1e21_V_per_m2": 9.7, "asymmetry": 0.09}}}, "ground_state": {"method": "r²SCAN", "program": "our DFT code", "energy_above_hull_meV_per_atom": 0, "magnetic_order_without_4f_moments": "none"}, "notes_on_the_results": {"notes": ["In 10²¹ V/m², Vzz comes out as +3.96 (asymmetry 0.96) at Tb. That isn't given as a value, since the 4f electrons are frozen as a round shell, which leaves out their own gradient.", "By Löwdin's projections, Ni's d orbitals hold 8.90 electrons, and dxy + dx²−y² − (dxz + dyz)/2 − dz² is −0.02, with z along the axis of Vzz. These counts move charge from anions to cations, so they compare only between sites with like neighbours, and to about 0.03 electron. A positive imbalance makes Vzz more positive, but uneven p orbitals, which aren't counted, often outweigh it.", "At Sn, a coarser mesh of k-points may change the gradient by up to a quarter, or by 0.04 × 10²¹ V/m² where it is small.", "Where the asymmetry is near 1, Vzz's sign and axis say little.", "The remaining notes are on the crystal's structure and ground state.", "Learned potentials relaxed some other structures of this formula and put them higher, and DFT didn't calculate them, so one may still be lower."]}, "run_times": {"this_property": ["Our DFT code, r²SCAN single point with electric field gradients, 2 runs (12 atoms): 13 s (400 k-points) and 24 s (770 k-points) on 16 vCPUs (AMD EPYC).", "Our DFT code, r²SCAN single point (12 atoms, 400 k-points): 26 s on 16 vCPUs (AMD EPYC).", "Together these used 17 vCPU-minutes."]}}